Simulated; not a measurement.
{"title": "Surface group's replacement, on hydroxylated rutile SnO₂(110), with 4.7 terminal OH and 4.7 bridging OH per nm²: tBuOH replaces a surface OH with OtBu, releasing H₂O", "sort": "surface group's replacement", "process": "Steps of this sort occur in a surface's treatment before or during atomic layer deposition. These molecules and this surface are one of many combinations that were calculated for comparison, and need not be a working process.", "equation": "OH* + tBuOH → OtBu* + H₂O", "notation": "A star marks what is bound to the surface.", "surface": "hydroxylated rutile SnO₂(110), with 4.7 terminal OH and 4.7 bridging OH per nm²", "molecules": ["tBuOH, tert-butanol", "H₂O, water"], "series": [{"series": "on several surfaces: tBuOH replaces a surface OH with OtBu, releasing H₂O", "what_changes": "the surface", "here": "hydroxylated rutile SnO₂(110), with 4.7 terminal OH and 4.7 bridging OH per nm²"}, {"series": "on hydroxylated rutile SnO₂(110), with 4.7 terminal OH and 4.7 bridging OH per nm²: HY replaces a surface OH with Y, releasing H₂O", "what_changes": "the molecule HY", "here": "tBuOH"}], "method": {"slab": "The slab was cut from the bulk crystal, with 4 trilayers, of which the lowest 2 are held. Water was split on it, at places that were sought with the learned potential PET-MAD and ranked in r²SCAN+rVV10. Its back has the same ending, which is held too. The cell has r²SCAN+rVV10's own lattice constants. Binding on this face changes with the number of layers. On the bare slab, split water is bound about 0.1 eV (6%) more weakly than with five or six. For this record DFT relaxed all but the 90 held atoms of the slab's 180 (Sn₄₈H₂₄O₁₀₈), in a periodic cell of 11.71 by 11.71 Å at 70° (1.29 nm²) that is 32.5 Å high.", "dft": "Plane-wave PAW DFT in our DFT code, with a cutoff of 540 eV (around which the plane waves fade out), the Γ point alone, Gaussian smearing of 0.01 eV and a dipole correction. Each gas is one molecule in a box, at the same cutoff. Structures were converged on r²SCAN+rVV10's own forces, to 0.03 eV/Å unless a doubt says otherwise, by our optimiser, in which a learned potential only chooses the next point. Each energy is then a single point with a search for lower electronic states, magnetic ones included. The values in HSE06-D3(BJ), rev-vdW-DF2, RPBE and ωB97M-V are such single points on r²SCAN+rVV10's structures, and not those methods' own minima or saddles. RPBE has no dispersion term, so can put a state that dispersion binds, as it does a large adsorbed molecule, far too high.", "search": "Paths were searched with the potential PET-MAD (PET-MAD-S 1.6, learned from r²SCAN without spin), with D3(BJ) added. From 2 choices of reacting atoms it relaxed 304 poses with the bonds half made, tried to climb from 49 of them to saddles, and drove the bonds from 78 other starts, and found 1 path. The choices were of these sorts: in place of an OH bonded to one Sn, with the molecule's hydrogen going straight to the OH; in place of an OH bonded to one Sn, with the molecule's proton passed on by an OH bonded to two Sn. A second learned potential made 93 further searches for saddles and relaxed 200 poses of the adsorbed gas. One of the lowest paths was then tried in DFT. A path, or another reaction altogether, may exist.", "warnings": "The optimiser's points go through the program's interface for dynamics, which can warn of a trajectory's energy whenever the search jumps to an unrelated structure. A real change of electronic state at a given structure shows against its single point, and is then listed as a doubt."}, "known_errors": ["This sort of step hasn't been checked against measurements. Where 17 of our saddles' energies from the gas were set against experiments, mostly for small molecules on silicon and metals, r²SCAN+rVV10 was off by 0.38 eV on average (70% of their mean size), and too low in 16. On the same structures the error was 0.30 eV (55%) in rev-vdW-DF2, 0.28 eV (51%) in RPBE.", "In 97 random steps of this kind, searched with one potential, a second search with twice the tries found a path more than 0.1 eV lower, or one with no barrier, in 16, where barriers averaged 0.9 eV. Three slower ones hadn't ended, and neither search can find a mechanism that wasn't among its routes.", "On our structures, mostly of non-metals, VASP's single points repeated 133 of r²SCAN+rVV10's barriers to 0.008 eV on average (1% of their mean size), and 159 reaction energies to 0.012 eV (1%). A finer k-mesh moved such values by under 0.01 eV on average (under 1%), and by 0.17 eV at most.", "Energies are electronic ones, extrapolated to no smearing, with no zero-point, thermal or entropy terms and no spin–orbit coupling. They hold for this slab and coverage, and the slab's size wasn't varied for this case."], "doubts": ["Some of these results are doubtful; see the notes after them."], "reacting_bonds": {"where_the_product's_search_began": "in place of an OH bonded to one Sn, with the molecule's hydrogen going straight to the OH", "bonds_to_form": ["H195–O174", "Sn144–O185"], "bonds_to_break": ["O185–H195"], "bonds_free_to_break_or_stay": ["Sn144–O174"]}, "outcome": "No path for this step was found, so the barrier is unknown. One search ended thus: “The path has a hump, at which no saddle was found.” The product is the lowest that a separate search with the potential found, relaxed by DFT.", "values": [{"quantity": "barrier", "definition": "No path was found.", "eV": null}, {"quantity": "reaction energy", "definition": "The energy of the products apart less that of the reactants apart. It's negative where the step releases energy.", "eV": {"r²SCAN+rVV10": 0.09, "HSE06-D3(BJ)": 0.04, "rev-vdW-DF2": 0.11, "RPBE": 0.79, "ωB97M-V": 0.05}, "agreement": "The slab's 4 methods with dispersion agree on the sign, and span 0.07 eV. RPBE, without dispersion, has the same sign as r²SCAN+rVV10."}], "states": {"about": "All of these are r²SCAN+rVV10's, unless a key names another method. An atom's number is its place in the cell, and a bonded neighbour is any atom within about 1.3 times the sum of the covalent radii, which at a saddle can be a mere contact. Stiff vibrations are the harmonic ones above 1300 cm⁻¹, of the atoms around the reacting bonds alone. A slab's gap and edges are those of the whole thin slab at its k-points, surface states and underside included, so they aren't the material's own. Where a molecule has no bound empty level, its LUMO is a state of its box. The dipole is the whole cell's, and is positive where its positive end is on top.", "in_order": [{"state": "the surface before the step", "is": "a minimum", "lengths_Å": {"Sn144–O174": 2.02}, "stiff_vibrations_per_cm": [3737], "bonded_neighbours_Å": {"Sn144": "O174 2.02, O126 2.06, O138 2.07, O135 2.08, O151 2.09, O154 2.09", "O174": "H175 0.97, Sn144 2.02"}, "bader_charges_e": {"Sn144": 2.6, "O174": -1.24}, "gap_eV": {"r²SCAN+rVV10": 2.29, "HSE06-D3(BJ)": 3.39}, "band_edges_from_the_vacuum_eV": {"r²SCAN+rVV10": {"highest_filled": -7.49, "lowest_empty": -5.2}, "HSE06-D3(BJ)": {"highest_filled": -8.39, "lowest_empty": -5.0}}, "dipole_e_Å": -0.01}, {"state": "the arriving gas", "is": "a molecule of C₄H₁₀O", "lengths_Å": {"O185–H195": 0.96}, "stiff_vibrations_per_cm": [1331, 3797], "bonded_neighbours_Å": {"O185": "H195 0.96, C182 1.44", "H195": "O185 0.96"}, "bader_charges_e": {"O185": -1.11, "H195": 0.55}, "homo_lumo_gap_eV": {"r²SCAN+rVV10": 6.24, "HSE06-D3(BJ)": 6.82}}, {"state": "the surface after the step", "is": "a minimum", "lengths_Å": {"Sn144–O185": 2.04}, "bonded_neighbours_Å": {"Sn144": "O185 2.04, O135 2.07, O138 2.07, O151 2.08, O154 2.09, O126 2.11", "O185": "C182 1.46, Sn144 2.04"}, "bader_charges_e": {"Sn144": 2.6, "O185": -1.21}, "gap_eV": {"r²SCAN+rVV10": 1.65, "HSE06-D3(BJ)": 2.64}, "band_edges_from_the_vacuum_eV": {"r²SCAN+rVV10": {"highest_filled": -6.62, "lowest_empty": -4.97}, "HSE06-D3(BJ)": {"highest_filled": -7.42, "lowest_empty": -4.78}}, "dipole_e_Å": 0.15}, {"state": "the leaving gas", "is": "a molecule of H₂O", "lengths_Å": {"H195–O174": 0.96}, "stiff_vibrations_per_cm": [1641, 3809, 3912], "bonded_neighbours_Å": {"O174": "H175 0.96, H195 0.96", "H195": "O174 0.96"}, "bader_charges_e": {"O174": -1.13, "H195": 0.57}, "homo_lumo_gap_eV": {"r²SCAN+rVV10": 7.22, "HSE06-D3(BJ)": 7.97}}]}, "structures": {"about": "Positions in Å of the reacting groups and the atoms that hold them, with the vacuum along +z. The slab is periodic in its plane, so two bonded atoms may be printed a cell apart. The minima and saddles are r²SCAN+rVV10's.", "the surface before the step": "O126 5.99 8.18 16.45; O135 3.84 8.45 18.27; O138 6.46 10.28 18.27; Sn144 5.90 8.31 18.51; O151 5.36 6.30 18.66; O154 7.98 8.13 18.66; O174 5.64 8.79 20.46; H175 5.11 8.11 20.90", "the surface after the step": "O126 5.98 8.19 16.49; O135 3.85 8.45 18.35; O138 6.46 10.28 18.27; Sn144 5.90 8.31 18.59; O151 5.35 6.30 18.69; O154 7.98 8.13 18.70; C181 5.74 6.85 21.84; C182 5.68 8.37 21.86; C183 6.89 8.90 22.62; C184 4.40 8.86 22.53; O185 5.70 8.94 20.52; H186 5.75 6.48 22.87; H187 6.65 6.51 21.35; H188 4.87 6.43 21.34; H189 7.82 8.55 22.16; H190 6.88 10.00 22.65; H191 6.88 8.54 23.65; H192 4.37 9.96 22.54; H193 3.53 8.49 21.99; H194 4.35 8.51 23.56"}, "notes_on_the_results": {"doubts": ["Off the path, the search met a minimum at -0.78 eV in r²SCAN+rVV10, in which bonds have already changed (H167–O174 formed). So there may be an easier way, and no value counts from it."]}, "run_times": ["search for the step's paths with the learned potential PET-MAD and D3(BJ), 2 runs (195 atoms): 21,012 to 30,070 s each on 16 vCPUs (AMD EPYC).", "first guesses at the step's saddles with the learned potential PET-MAD and D3(BJ), 2 runs (195 atoms): 603 to 725 s each on 16 vCPUs (AMD EPYC).", "searches for saddles and their ends with a learned potential, and not DFT, 4 runs (195 atoms): 20 to 653 s each on one shared H100.", "relaxations with a learned potential, and not DFT, 3 runs (192 to 195 atoms): 33 to 51 s each on one shared H100.", "checks of the proposed structures with the learned potential PET-MAD and D3(BJ), 3 runs (195 atoms): 56 to 65 s each on 8 vCPUs (AMD EPYC, Intel Xeon).", "r²SCAN+rVV10 relaxation in our DFT code, with the learned potential PET-MAD choosing the steps, 13 runs (180 to 195 atoms): 51 to 204 s each on 16 vCPUs (AMD EPYC, Intel Xeon).", "r²SCAN+rVV10 single point in our DFT code, with a search for lower electronic states, 13 runs (180 to 195 atoms): 71 to 399 s each on 16 vCPUs (AMD EPYC, Intel Xeon, Intel Xeon Platinum 8488C).", "r²SCAN+rVV10 relaxation of a molecule in our DFT code, with the learned potential PET-MAD choosing the steps, 2 runs (3 to 15 atoms): 22 to 56 s each on 8 vCPUs (AMD EPYC).", "r²SCAN+rVV10 single point of a molecule in our DFT code, with a search for lower electronic states, 2 runs (3 to 15 atoms): 20 to 56 s each on 8 vCPUs (AMD EPYC).", "r²SCAN+rVV10 search for saddles and their ends in our DFT code, with the learned potential PET-MAD choosing the steps, 2 runs (195 atoms): 4,143 to 5,896 s each on 16 vCPUs (AMD EPYC).", "search for the lowest product with the learned potential PET-MAD and D3(BJ) (195 atoms): 1,030 s on 16 vCPUs (AMD EPYC).", "rev-vdW-DF2 single point of a molecule in our DFT code, with a search for lower electronic states, 2 runs (3 to 15 atoms): 17 to 36 s each on 8 vCPUs (AMD EPYC).", "RPBE single point of a molecule in our DFT code, with a search for lower electronic states, 2 runs (3 to 15 atoms): 9 to 15 s each on 8 vCPUs (AMD EPYC).", "HSE06-D3(BJ) single point of a molecule in our DFT code, with a search for lower electronic states, 2 runs (3 to 15 atoms): 17 to 36 s each on 8 vCPUs (AMD EPYC).", "ωB97M-V single point of a molecule in our DFT code, with a search for lower electronic states, 2 runs (3 to 15 atoms): 58 to 98 s each on 8 vCPUs (AMD EPYC).", "rev-vdW-DF2 single point in our DFT code, with a search for lower electronic states, 3 runs (180 to 195 atoms): 80 to 108 s each on 16 vCPUs (AMD EPYC).", "RPBE single point in our DFT code, with a search for lower electronic states, 3 runs (180 to 195 atoms): 73 to 83 s each on 16 vCPUs (AMD EPYC).", "HSE06-D3(BJ) single point in our DFT code, with a search for lower electronic states, 2 runs (180 to 192 atoms): 18 to 20 s each on one H200.", "ωB97M-V single point in our DFT code, with a search for lower electronic states, 2 runs (180 to 195 atoms): 34 to 35 s each on one H100.", "ωB97M-V single point in our DFT code, with a search for lower electronic states (192 atoms): 38 s on one H200.", "r²SCAN+rVV10 force constants by finite differences in our DFT code, 3 runs (180 to 195 atoms): 614 to 1,630 s each on 16 vCPUs (AMD EPYC, Intel Xeon).", "r²SCAN+rVV10 force constants by finite differences in our DFT code, 2 runs (3 to 15 atoms): 50 to 79 s each on 8 vCPUs (AMD EPYC).", "HSE06-D3(BJ) single point in our DFT code, with a search for lower electronic states (195 atoms): 25 s on one H100."]}